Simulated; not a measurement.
{"title": "H(g) + Cl* → HCl(g), at a surface C atom on otherwise H-covered diamond(110)", "sort": "abstraction by a radical", "process": "epitaxy on diamond from the vapour, or its doping, pretreatment or contamination", "equation": "H(g) + Cl* → HCl(g)", "surface": "H-covered diamond(110): unreconstructed. Each dangling bond bears H, except at the reacting site. The site is two bonded surface atoms (C and C), of which the first bears Cl and the second H. The step takes place at the first of those two atoms. In the equation, * marks a group on the surface.", "molecules": ["atomic hydrogen"], "series": [{"series": "abstraction by a radical, as the face changes (reaction: H(g) + Cl* → HCl(g); crystal: diamond; cover of the other sites: H; other atom's group: H; at a surface C atom)", "what_changes": "the face", "here": "(110)"}, {"series": "abstraction by a radical, as the reaction changes (crystal: diamond; face: (110); cover of the other sites: H; other atom's group: H; at a surface C atom)", "what_changes": "the reaction", "here": "H(g) + Cl* → HCl(g)"}], "method": {"slab": "The slab has 4 atomic layers, and was built at the bulk's r²SCAN+rVV10 lattice constants. Its lowest layer is held, as is the underside's ending of H. The top's reconstruction and cover were chosen, and weren't tested against others. For this record DFT relaxed all but the 48 held atoms of the slab's 144 (C₉₆H₄₇Cl), in a periodic cell of 10.06 by 10.67 Å at 90° (1.07 nm²) that is 22.5 Å high.", "dft": "Plane-wave PAW DFT in our DFT code, with a cutoff of 510 eV (around which the plane waves fade out), a 2×2 mesh of k-points shifted from Γ by 0.5 and 0.5 of a step, Gaussian smearing of 0.02 eV and a dipole correction. Each gas is one molecule in a box, at the same cutoff. Structures were converged on r²SCAN+rVV10's own forces, to 0.03 eV/Å unless a doubt says otherwise, by our optimiser, in which a learned potential only chooses the next point. Each energy is then a single point with a search for lower electronic states, magnetic ones included. The values in HSE06-D3(BJ), rev-vdW-DF2, RPBE and ωB97M-V are such single points on r²SCAN+rVV10's structures, and not those methods' own minima or saddles. RPBE has no dispersion term, so can put a state that dispersion binds, as it does a large adsorbed molecule, far too high.", "search": "Paths were searched with the potential PET-MAD (PET-MAD-S 1.6, learned from r²SCAN without spin), with D3(BJ) added. From 1 choice of reacting atoms it relaxed 80 poses with the bonds half made, tried to climb from 1 of them to saddles, and drove the bonds from 10 other starts, and found 10 paths, repeats included. One of the lowest paths was then tried in DFT. A lower path, or another reaction altogether, may exist. Any barrier between the gas and the path's start wasn't searched for in DFT.", "clusters": "A value “on a cluster” is the slab's in ωB97M-V, plus the named method's less ωB97M-V's on C4H10Cl, which is cut from each structure around the reacting atoms, with H on its 7 cut bonds. A gas is its own cluster. Those runs are our DFT code's, all-electron and scalar-relativistic, with the functionals in x2c-TZVPPall with added diffuse functions, and with no counterpoise correction. CCSD(T) is on restricted Hartree–Fock orbitals, with a frozen core and frozen natural orbitals, in x2c-TZVPPall, and MP2 adds the step to x2c-QZVPPall with diffuse functions, without extrapolating. Whatever the cluster leaves out, such as most of a molecule's binding by dispersion, stays the hybrid's. As a test of the cut, the change from r²SCAN+rVV10 to ωB97M-V in the reaction energy differs by 0.05 eV between cluster and slab, or 3% of that value.", "zero_point_terms": "They are harmonic, from the vibrations of 8 atoms at and around the reacting bonds, with all the others held. Each is for r²SCAN+rVV10's own states, and needn't suit a method whose value is between others.", "warnings": "The optimiser's points go through the program's interface for dynamics, which can warn of a trajectory's energy whenever the search jumps to an unrelated structure. A real change of electronic state at a given structure shows against its single point, and is then listed as a doubt."}, "known_errors": ["This sort of step missed our check against measurements. Against 3 measured activation energies for an H atom to take hydrogen from silicon or diamond, with zero-point terms added and the lowest of our mechanisms for each, r²SCAN+rVV10 was off by 0.15 eV on average (131% of their mean size), and too low in each. Most of that error is diamond's, as silicon has almost no barrier.", "In 94 random steps of this kind, a second search with two to four times the tries found a path more than 0.1 eV lower, or one with no barrier, in 6, where barriers averaged 1.0 eV. Six slower ones hadn't ended, and neither search can find a mechanism that wasn't among its routes.", "On our structures, mostly of non-metals, VASP's single points repeated 133 of r²SCAN+rVV10's barriers to 0.008 eV on average (1% of their mean size), and 159 reaction energies to 0.012 eV (1%). A finer k-mesh moved such values by under 0.01 eV on average (under 1%), and by 0.17 eV at most.", "Energies are electronic ones, extrapolated to no smearing, with no zero-point, thermal or entropy terms and no spin–orbit coupling. They hold for this slab and coverage, and the slab's size wasn't varied for this case."], "reacting_bonds": {"site_and_mechanism": "the radical bonds to the Cl atom", "bonds_to_form": ["H145–Cl144"], "bonds_to_break": ["C11–Cl144"]}, "outcome": "No barrier was found along this path. DFT followed it downhill to the reacted state. It starts 0.04 eV below the reactants apart, with the gas's nearest atom 2.9 Å from one of the surface's. The path's largest rise is from the path's end to the products apart.", "values": [{"quantity": "barrier from the path's start to its end", "definition": "No saddle was found, in r²SCAN+rVV10. The other methods didn't test that.", "eV": {"r²SCAN+rVV10": 0.0}}, {"quantity": "largest rise", "definition": "Each method's own largest rise from one state to a later one, between the reactants and the products, among the states that it calculated. In r²SCAN+rVV10 it's from the path's end to the products apart.", "eV": {"r²SCAN+rVV10": 0.21, "CCSD(T) on a cluster": 0.22, "HSE06-D3(BJ)": 0.2, "rev-vdW-DF2": 0.2, "RPBE": 0.0, "ωB97M-V": 0.22}, "agreement": "The slab's 4 methods with dispersion span 0.02 eV, or 10% of r²SCAN+rVV10's value.", "zero_point_term_to_add_eV": {"r²SCAN+rVV10": -0.04}}, {"quantity": "reaction energy", "definition": "The energy of the products apart less that of the reactants apart. It's negative where the step releases energy. The surface after was relaxed from this path's end, and may not be in its lowest form.", "eV": {"r²SCAN+rVV10": -1.49, "CCSD(T) on a cluster": -1.32, "HSE06-D3(BJ)": -1.36, "rev-vdW-DF2": -1.43, "RPBE": -1.91, "ωB97M-V": -1.31}, "agreement": "The slab's 4 methods with dispersion agree on the sign, and span 0.18 eV, or 12% of r²SCAN+rVV10's value. RPBE, without dispersion, has the same sign as r²SCAN+rVV10.", "zero_point_term_to_add_eV": {"r²SCAN+rVV10": 0.12}}, {"quantity": "reaction energy before anything leaves", "definition": "The energy of the path's end less that of the reactants apart.", "eV": {"r²SCAN+rVV10": -1.69, "CCSD(T) on a cluster": -1.54, "HSE06-D3(BJ)": -1.56, "rev-vdW-DF2": -1.63, "RPBE": -1.83, "ωB97M-V": -1.53}, "agreement": "The slab's 4 methods with dispersion agree on the sign, and span 0.16 eV, or 9% of r²SCAN+rVV10's value. RPBE, without dispersion, has the same sign as r²SCAN+rVV10.", "zero_point_term_to_add_eV": {"r²SCAN+rVV10": 0.16}}, {"quantity": "desorption energy of what leaves", "definition": "The energy of the products apart less that of the path's end. It includes the surface's relaxation afterwards, and no barrier to it was searched for.", "eV": {"r²SCAN+rVV10": 0.21, "CCSD(T) on a cluster": 0.22, "HSE06-D3(BJ)": 0.2, "rev-vdW-DF2": 0.2, "RPBE": -0.08, "ωB97M-V": 0.22}, "agreement": "The slab's 4 methods with dispersion agree on the sign, and span 0.02 eV, or 10% of r²SCAN+rVV10's value. RPBE, without dispersion, has the opposite sign to r²SCAN+rVV10.", "zero_point_term_to_add_eV": {"r²SCAN+rVV10": -0.04}}], "states": {"about": "All of these are r²SCAN+rVV10's, unless a key names another method. An atom's number is its place in the cell, and a bonded neighbour is any atom within about 1.3 times the sum of the covalent radii, which at a saddle can be a mere contact. Energies count from the surface before the step, with any arriving gas far away. Stiff vibrations are the harmonic ones above 1300 cm⁻¹, of the atoms around the reacting bonds alone. Atoms' moments are Hirshfeld's. A slab's gap and edges are those of the whole thin slab at its k-points, surface states and underside included, so they aren't the material's own. Those points omit Γ, so they can overstate even the slab's gap, and serve only to compare states. Where a molecule has no bound empty level, its LUMO is a state of its box. The dipole is the whole cell's, and is positive where its positive end is on top.", "in_order": [{"state": "the surface before the step", "is": "a minimum", "lengths_Å": {"C11–Cl144": 1.95}, "stiff_vibrations_per_cm": [1303, 1340, 1369, 3087, 3088], "bonded_neighbours_Å": {"C11": "C6 1.51, C7 1.51, C35 1.56, Cl144 1.95", "Cl144": "C11 1.95"}, "bader_charges_e": {"C11": 0.06, "Cl144": -0.37}, "gap_eV": {"r²SCAN+rVV10": 3.34, "HSE06-D3(BJ)": 3.92}, "band_edges_from_the_vacuum_eV": {"r²SCAN+rVV10": {"highest_filled": -4.53, "lowest_empty": -1.19}, "HSE06-D3(BJ)": {"highest_filled": -5.02, "lowest_empty": -1.09}}, "dipole_e_Å": -0.33}, {"state": "the arriving gas", "is": "an atom of H", "bonded_neighbours_Å": {"H145": "none"}, "bader_charges_e": {"H145": 0.0}, "moments_muB": {"molecule": 1.0, "H145": 1.0}}, {"state": "the path's start", "is": "no minimum, but the point from which DFT's free relaxation began, as the potential's search placed it", "energy_eV": -0.04, "lengths_Å": {"H145–Cl144": 2.95, "C11–Cl144": 1.95}}, {"state": "the path's end", "is": "a minimum", "energy_eV": -1.69, "lengths_Å": {"H145–Cl144": 1.28, "C11–Cl144": 3.16}, "stiff_vibrations_per_cm": [1350, 1360, 2896, 3038, 3040], "bonded_neighbours_Å": {"C11": "C6 1.49, C7 1.49, C35 1.49", "Cl144": "H145 1.28", "H145": "Cl144 1.28"}, "bader_charges_e": {"C11": -0.08, "Cl144": -0.29, "H145": 0.27}, "moments_muB": {"cell": 1.0, "C11": 0.55}, "gap_eV": {"r²SCAN+rVV10": 2.13, "HSE06-D3(BJ)": 2.82}, "dipole_e_Å": 0.09}, {"state": "the surface after the step", "is": "a minimum", "stiff_vibrations_per_cm": [1349, 1356, 3030, 3032], "bonded_neighbours_Å": {"C11": "C6 1.49, C7 1.49, C35 1.49"}, "bader_charges_e": {"C11": -0.08}, "moments_muB": {"cell": 1.0, "C11": 0.58}, "gap_eV": {"r²SCAN+rVV10": 2.33, "HSE06-D3(BJ)": 3.05}, "band_edges_from_the_vacuum_eV": {"r²SCAN+rVV10": {"highest_filled": -3.55, "lowest_empty": -1.22}, "HSE06-D3(BJ)": {"highest_filled": -4.0, "lowest_empty": -0.95}}, "dipole_e_Å": -0.08}, {"state": "the leaving gas", "is": "a molecule of HCl", "lengths_Å": {"H145–Cl144": 1.28}, "stiff_vibrations_per_cm": [2971], "bonded_neighbours_Å": {"Cl144": "H145 1.28", "H145": "Cl144 1.28"}, "bader_charges_e": {"Cl144": -0.29, "H145": 0.29}, "homo_lumo_gap_eV": {"r²SCAN+rVV10": 7.77, "HSE06-D3(BJ)": 8.28}}]}, "structures": {"about": "Positions in Å of the reacting groups and the atoms that hold them, with the vacuum along +z. The slab is periodic in its plane, so two bonded atoms may be printed a cell apart. The minima and saddles are r²SCAN+rVV10's.", "the path's start": "C6 3.76 2.66 10.61; C7 6.30 2.66 10.61; C11 5.03 3.47 10.64; C35 5.03 4.46 9.44; Cl144 5.03 4.06 12.50; H145 5.20 3.73 15.42", "the path's end": "C6 3.78 2.71 10.63; C7 6.28 2.71 10.63; C11 5.03 3.51 10.53; C35 5.03 4.46 9.38; Cl144 5.03 3.94 13.66; H145 5.03 3.92 14.94"}, "run_times": ["relaxations with the learned potential PET-MAD and D3(BJ) (144 atoms): 48 s on 8 vCPUs (Intel Xeon).", "search for the step's paths with the learned potential PET-MAD and D3(BJ) (145 atoms): 552 s on 16 vCPUs (AMD EPYC).", "r²SCAN+rVV10 relaxation in our DFT code, with the learned potential PET-MAD choosing the steps, 2 runs (143 to 144 atoms): 40 to 123 s each on 16 vCPUs (AMD EPYC).", "r²SCAN+rVV10 single point in our DFT code, with a search for lower electronic states, 4 runs (143 to 145 atoms): 52 to 483 s each on 16 vCPUs (AMD EPYC, AMD EPYC 9755, Intel Xeon).", "r²SCAN+rVV10 relaxation of a molecule in our DFT code, with the learned potential PET-MAD choosing the steps, 2 runs (1 to 2 atoms): 16 to 35 s each on 8 vCPUs (AMD EPYC).", "r²SCAN+rVV10 single point of a molecule in our DFT code, with a search for lower electronic states, 2 runs (1 to 2 atoms): 15 to 34 s each on 8 vCPUs (AMD EPYC).", "r²SCAN+rVV10 search for saddles and their ends in our DFT code, with the learned potential PET-MAD choosing the steps (145 atoms): 407 s on 16 vCPUs (AMD EPYC).", "rev-vdW-DF2 single point of a molecule in our DFT code, with a search for lower electronic states, 2 runs (1 to 2 atoms): 10 to 13 s each on 8 vCPUs (AMD EPYC, Intel Xeon).", "RPBE single point of a molecule in our DFT code, with a search for lower electronic states, 2 runs (1 to 2 atoms): 7 to 9 s each on 8 vCPUs (AMD EPYC, Intel Xeon).", "HSE06-D3(BJ) single point of a molecule in our DFT code, with a search for lower electronic states, 2 runs (1 to 2 atoms): 8 to 13 s each on 8 vCPUs (AMD EPYC, Intel Xeon).", "ωB97M-V single point of a molecule in our DFT code, with a search for lower electronic states, 2 runs (1 to 2 atoms): 18 to 59 s each on 8 vCPUs (AMD EPYC, Intel Xeon).", "rev-vdW-DF2 single point in our DFT code, with a search for lower electronic states (144 atoms): 49 s on 16 vCPUs (AMD EPYC).", "RPBE single point in our DFT code, with a search for lower electronic states (144 atoms): 85 s on 16 vCPUs (Intel Xeon 6975P-C).", "HSE06-D3(BJ) single point in our DFT code, with a search for lower electronic states (144 atoms): 18 s on one H100.", "ωB97M-V single point in our DFT code, with a search for lower electronic states (144 atoms): 36 s on one H100.", "rev-vdW-DF2 single points on 2 structures in our DFT code, with a search for lower electronic states (145 atoms): 213 s on 16 vCPUs (AMD EPYC 9755).", "RPBE single points on 2 structures in our DFT code, with a search for lower electronic states (145 atoms): 248 s on 16 vCPUs (Intel Xeon).", "HSE06-D3(BJ) single points on 2 structures in our DFT code, with a search for lower electronic states (145 atoms): 34 s on one H100.", "ωB97M-V single points on 2 structures in our DFT code, with a search for lower electronic states (145 atoms): 59 s on one H100.", "r²SCAN+rVV10 force constants by finite differences in our DFT code, 3 runs (143 to 145 atoms): 512 to 1,178 s each on 16 vCPUs (AMD EPYC 9755, Intel Xeon Platinum 8488C).", "r²SCAN+rVV10 force constants by finite differences in our DFT code, 2 runs (1 to 2 atoms): 24 to 27 s each on 8 vCPUs (AMD EPYC, Intel Xeon).", "single points of a molecule or a capped cluster in HSE06-D3(BJ), ωB97M-V, r²SCAN+rVV10, in a triple-zeta basis, in our DFT code, 5 runs (1 to 15 atoms): 3 to 51 s each on 8 vCPUs (AMD EPYC, Intel Xeon).", "CCSD(T) of a molecule or a capped cluster in a triple-zeta basis, with MP2 in a quadruple-zeta one, in our DFT code, 5 runs (1 to 15 atoms): 2 to 259 s each on 8 vCPUs (AMD EPYC, Intel Xeon)."]}